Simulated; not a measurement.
{"formula": "Ru2CrGe", "space_group": "Fm-3m", "property": "vacancy", "of": {"defect": "Ge vacancy", "charge": 0}, "method": {"name": "r²SCAN supercell, relaxed in a fixed cell", "program": "dft", "known_error": "In 25 pure metals the vacancy's energy was 0.3 eV from the measured one on average and up to 1.1 eV off, and five vacancies other than O's in compounds with a gap were 0.2 to 1.1 eV too low; no alloy or metallic compound was checked, and of magnetic compounds only two oxides, whose O vacancies were 0.3 and 0.9 eV too high."}, "notes": ["Only the neutral defect was calculated, though in a crystal with a gap a charged one may cost less.", "The remaining notes are on the crystal's structure and ground state.", "r²SCAN can choose the wrong magnetic order, or give one to a crystal that really has none."], "caution": "The crystal's structure or ground state is in some doubt; see the notes after the results.", "values": {"formation_energy_with_its_atom_put_in_its_element_eV": null, "element_as": null, "change_of_net_moment_muB": null}, "structure": {"cell": {"a": 5.964}, "sites": [["Ru", "8c", 0.25, 0.25, 0.25], ["Cr", "4a", 0, 0, 0], ["Ge", "4b", 0.5, 0.5, 0.5]], "relaxed_in": "r²SCAN", "starting_structure": "a calculated one from the Materials Project"}, "ground_state": {"method": "r²SCAN", "program": "dft", "energy_above_hull_meV_per_atom": 0, "magnetic_order": "antiferromagnetic"}, "notes_on_the_results": {"notes": ["Its energy isn't settled. The electrons or holes that it frees crowd the bands of so small a supercell, which can make its energy far too high. In a supercell of 80 atoms that repeats every 11.2 Å, the calculation gave 2.51 eV for the vacancy, against Ge (space group Fd-3m). That is after 1.93 eV was taken off, by an estimate, for electrons or holes that crowd the bands. A lone vacancy's energy in this crystal may be very different, so nothing here counts as a value. A learned potential (PET-OMat) gave DFT its first guess.", "The remaining notes are on the crystal's structure and ground state.", "Calculated moments can open a gap as narrow as this crystal's in one that is really a metal, as r²SCAN's do in TaSe₂, though a real gap may also be wider."]}, "run_times": {"this_property": ["The learned potential PET-OMat, relaxations of a supercell with a vacancy (79 atoms, 1 defect position): 36 s on 16 vCPUs (AMD EPYC).", "r²SCAN relaxation in a fixed cell, 2 runs (2×2×2 k-mesh, spin-polarised, 4 steps): 79 s (80 atoms) and 2.0 min (79 atoms) on 16 vCPUs (Intel Xeon).", "r²SCAN single point, 3 runs (79 atoms, spin-polarised): from 85 s (2×2×2 k-mesh) to 5.2 min (45 k-points) on 16 vCPUs (Intel Xeon), summing to 8.2 min.", "r²SCAN single point, 2 runs (16 atoms, spin-polarised): 26 s (40 k-points) and 71 s (225 k-points) on 4 vCPUs (Intel Xeon).", "Together these used 3.3 vCPU-hours.", "Its runs, timed or not, include those on the perfect crystal, but not any shared ones behind its element's energy."]}}